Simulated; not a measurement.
{"formula": "Y3InTe", "space_group": "P2_1/m", "property": "plasma frequency and Fermi velocity", "method": {"name": "r²SCAN+rVV10", "program": "The DFT code and BoltzTraP2 26.3.1", "known_error": "In our tests on 28 metals, its plasma frequencies missed the measured ones by 13% in the median and were mostly too high, most of all in the magnets Fe and FeSn, at 1.7 and 2.6 times the measured."}, "notes": ["BoltzTraP2 interpolated the bands from 528 irreducible k-points. The sums over the Fermi surface are at 300 K, without spin–orbit coupling. The plasma frequency is Drude's, unscreened. All electrons are taken to have one mean free path λ, which isn't calculated. Correlations that make electrons heavier are left out."], "structure": {"cell": {"a": 7.018, "b": 4.633, "c": 9.107, "beta": 96.52}, "sites": [["Y", "2e", 0.0042, 0.25, 0.2278], ["Y", "2e", 0.5157, 0.25, 0.1788], ["Y", "2e", 0.6952, 0.25, 0.5569], ["In", "2e", 0.2321, 0.25, 0.6515], ["Te", "2e", 0.7669, 0.25, 0.9138]], "relaxed_in": "r²SCAN+rVV10", "starting_structure": "a calculated one from the Alexandria database"}, "values": {"plasma_frequency_eV": 2.13, "rms_fermi_velocity_1e5_m_per_s": 3.06, "resistivity_times_mean_free_path_1e-16_ohm_m2": 35.1, "lowest_plasma_frequency_eV": 1.51, "highest_plasma_frequency_eV": 2.53, "resistivity_times_mean_free_path_along_best_axis_1e-16_ohm_m2": 24.8, "resistivity_times_mean_free_path_along_worst_axis_1e-16_ohm_m2": 68.3}, "ground_state": {"method": "r²SCAN+rVV10", "program": "dft", "energy_above_hull_meV_per_atom": 93, "magnetic_order": "none"}, "notes_on_the_results": {"notes": ["The plasma frequency is 2.53 eV at 7° from the normal to the bc plane, 2.20 along b and 1.51 at 7° from c, with a root mean square of 2.13. On their own k-mesh, these sums have 0.54 states per eV and atom at the Fermi level.", "The resistivity times λ is 24.8 × 10⁻¹⁶ Ω m² at 4° from the normal to the bc plane, 32.7 along b and 68.3 at 4° from c, with a harmonic mean of 35.1."]}, "run_times": {"this_property": ["r²SCAN+rVV10 single point with band energies, 5 runs (10 atoms, 168 k-points): from 7 s (bands at 77 k-points) to 23 s (bands at 320 k-points) on 16 vCPUs (AMD EPYC), summing to 86 s.", "BoltzTraP2, band interpolation and Boltzmann transport, 3 runs (10 atoms, 6 bands): from 2 s (77 irreducible k-points) to 2 s (528 irreducible k-points) on 4 vCPUs (AMD EPYC), summing to 6 s.", "Together these used 23 vCPU-minutes."]}}